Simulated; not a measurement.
{"film": "amorphous In–Ga–Zn oxide (In:Ga:Zn = 1:1:4)", "defect": "one Cl in place of an O", "series": "Cl atoms in place of O in amorphous In–Ga–Zn oxide (In:Ga:Zn = 1:1:4), from site to site", "method": "Plane-wave PAW DFT in our DFT code, at the one k-point (¼, ¼, ¼) and at the film's own fixed lattice. r²SCAN found the structures, with the middle of a smooth cutoff at 330 eV in the searches and then at 540 eV. HSE06, DD-PBE0 and HISS are single points at those structures, at 510 eV. DD-PBE0 has 1/ε∞ = 0.272 of exact exchange, by the film's calculated ε∞, and HISS is a double range-separated hybrid. An even number of electrons was relaxed without spin, and then tested for a lower magnetic state in r²SCAN, but not in the hybrids. \"HSE06, relaxed\" is no single point, but has each structure converged again in HSE06. At each charge DFT relaxed starting structures about the site. Where a first round of those gave a form of the wanted sort, with an even number of electrons, a learned potential proposed more. The lowest form of that sort was taken, which needn't be the lowest in the cell. Where hops were searched, it then settled, step by step, into any lower minimum that it reaches with its charge kept, either over less than 0.2 eV or, if that minimum is no hop away, by a way no higher than its lowest hop. The film wasn't annealed about it. At +1 it's the ion Cl⁻ at the chosen O's site, or within 2.5 Å of it. At −1, r²SCAN searched for a form that traps two further electrons on metals, of which one lies within 4.2 Å of that site or of the ion. Where there is none, or the level (+1/−1) lies over the conduction edge, it's a shallow donor as far as this search shows, and any such trap is at most metastable. Its starts had the ion at or beside its site, so that form and level are for an ion that has had no time to diffuse away. Parting into a neutral vacancy and a distant ion is often lower, and is estimated apart, where both were calculated. That adds the vacancy's formation energy to that of the added ion that is its cell's lowest in r²SCAN, with no interaction or barrier. Charge 0 wasn't searched, since all three traps of one electron that we tested gave it to the band in a larger cell. A formation energy has the Fermi level at the same method's conduction edge, counts Cl from ½Cl₂ and O from ½O₂ at rest, and has Kumagai and Oba's correction for a charge's images. A level (q/q′) is the Fermi level at which those charges' lowest forms tie. Unless they say otherwise, levels are counted from the same method's conduction edge in the perfect cell, with its atoms at rest, so a positive one is in the band. The valence edge is that cell's highest filled level, and a level under it means that the holes would rather be in the band. Two charges' forms may lie at different places, and what is calculated from both then includes the energy of that move. The edges are from a 2×2×2 mesh through Γ. Electrons that spread over more than a quarter of the atoms are the band's, and give no value. Atoms' charges and spins, lengths and harmonic wavenumbers are r²SCAN's, the last with all but the defect's own atoms held. A free energy adds the ideal gases, those atoms' modes and an O₂'s spin states, less the chosen O's three modes for each O of the film that those atoms include or replace, and no other change in the film's vibrations or edges. To see whether the glass itself had relaxed, each of r²SCAN's forms was undone and relaxed, which can miss a gain. A form one hop away wasn't, and may include one. It's the end of a hop that was recorded, and others may end lower. In, Ga and Zn count as bonded to O, F or N within 2.65, 2.35 and 2.5 Å, and to Cl within 0.35 more. Two anions are bonded within 2.1 Å, or 2.3 with Cl. A metal's count of O leaves out an added O₂. Its bond to O is broken or made if it passes that length by 0.15 Å on both sides. Coordinates are in Å from the middle of the defect's anions, or from the O that has most of a lone hole, as are a form's distances to the chosen site and to other forms. The film's change leaves out any atom that is added or taken out, with its bonds.", "film's_making": "The film is modelled by 6 cubic, periodic and stoichiometric cells of 156 atoms, with no surface and no hydrogen of their own. A learned potential cooled each from a melt, at 10 K/ps from 1,900 to 700 K, at no pressure. 2 more of this film's cells were dropped for beginning to crystallise. r²SCAN relaxed the cells to zero pressure, though a cube keeps a shear stress of about 1 GPa, and aged them: it put a vacancy (neutral, and +2) or a proton at each O, or a hydride beside each metal atom, relaxed, undid that and relaxed again, and kept any form that was over 0.04 eV lower with no O–O or metal–metal bond. A wider search can still find lower ones. A sputtered or ALD film isn't made so, and its structure may differ.", "known_errors": "At 30 sites of ten such defects in three compositions, r²SCAN's search was repeated with up to twice the starts and other random shakes. Of their 55 forms, 51 kept their energy within 0.05 eV. The other four differed by 0.3 to 0.5 eV (20 to 35% of r²SCAN's mean gap), two each way, so a search can miss a lower form. The two that fell were among the five traps beside F or Cl, so the level (+1/−1) may well be too high, there by 0.15 eV. In cells four times as large, relaxed again in r²SCAN at the lower cutoff and with no new search, 55 formation energies moved by 0.13 eV, and 39 levels by 0.12 (root mean squares; both about 9% of that gap). Those of charged added O, of two holes and of two trapped electrons moved by up to 0.5. At the same structures, 16 r²SCAN levels differed in VASP by 0.04 eV, and 47 formation energies by 0.08 (root mean squares; 3 and 6% of that gap). At 15 sites this defect's formation energy at +1 was higher there, by 0.13 eV (9%) on average, for a reason that we haven't traced. From each method's conduction edge, 27 two-electron levels of added O, and of N, F or Cl in an O's place, lay on average 0.60 eV higher in r²SCAN than in the RPA with G₀W₀'s edge, and 0.42 higher in HSE06 (20 and 14% of G₀W₀'s gap). DD-PBE0's and HISS's differed from the RPA's by 2 and 4% of it (root mean squares).", "lab_check": "No energy or level of this defect in an amorphous film was compared with a measurement, so those and their trends with composition are unchecked. In crystals, the enthalpies of making ZnCl₂, GaCl₃ and InCl₃ from their metals' oxides and Cl₂, with O₂ given off, were compared with measured ones, at 298 K and with r²SCAN's harmonic modes. HSE06's were 0.06 eV off for each Cl (a root mean square; 25% of these small enthalpies), within our bar of 0.2 eV, r²SCAN's 28%, DD-PBE0's 24% and HISS's 9%. HSE06's changes between metals were off by 12% of the measured changes, within our bar of 50%. None has dispersion, which would lower these open crystals, so errors may cancel there. HSE06's gap of amorphous InGaZnO₄ is 21% under measured ones, and DD-PBE0's and HISS's are 8 to 9% over.", "cell": {"atoms": "In12 Ga12 Zn48 O84", "side_Å": 12.49, "film's_density_g/cm³": 5.7}, "site": "cell 1, site 83 (Ga2Zn), an O that was chosen at random, apart from its cell's others", "that_O_in_the_perfect_film": {"its_metals_(and_how_many_O_each_has)": "Ga at 1.85 Å (4 O), Ga at 1.85 Å (4 O), Zn at 1.92 Å (4 O)", "Bader_charge_e": -1.32, "electron's_potential_energy_over_the_mean_at_O_eV": -0.11, "atoms_within_3.5_Å_of_it_xyz": "O 0.00 0.00 0.00; Ga 1.29 0.77 -1.09; Ga -0.31 0.68 1.70; Zn -1.11 -1.41 -0.68; O -2.79 -0.18 -0.86; O 0.34 1.95 -2.17; O -2.10 0.28 2.05; O 2.29 1.90 -0.03; O 0.84 -0.18 2.88; O 0.55 -2.77 1.17; O 0.03 2.46 1.84; O 2.46 -0.42 -1.81; Ga 1.64 -1.71 2.18; O -0.40 -2.32 -2.22; O 2.99 -0.91 1.18; Ga -2.99 1.64 -0.69"}, "cell's_gap_eV": {"r²SCAN": 1.2, "HSE06": 2.38, "DD-PBE0": 3.29, "HISS": 3.28, "HSE06, relaxed": 2.43}, "calculated_static_permittivity_in_the_correction": 12.2, "charges": [{"charge": "+1", "starting_structures": "25", "it_is": "a chloride ion", "its_anions": [{"atom": "Cl", "its_metals_(and_how_many_O_each_has)": "Zn at 2.33 Å (3 O), Ga at 2.35 Å (3 O), Ga at 2.36 Å (3 O)", "Bader_charge_e": -0.65}], "from_the_chosen_site_Å": 0.16, "film's_change": {"furthest_move": "Ga by 0.54 Å", "move_over_0.5_Å": "1 Ga and 1 Zn"}, "atoms_within_3.5_Å_xyz": "Cl 0.00 0.00 0.00; Zn -1.53 -1.52 -0.88; Ga 1.60 1.06 -1.37; Ga -0.36 0.92 2.15; O -2.92 -0.10 -0.74; O 0.52 -2.71 1.38; O 2.32 2.04 -0.01; O 0.43 2.16 -2.22; O -2.12 0.45 2.26; O 0.85 -0.07 3.07; O -0.47 -2.26 -2.23; O 2.90 -0.78 1.23; Ga 1.62 -1.61 2.31; O 2.64 -0.29 -1.89; O 0.05 2.64 1.96; Zn 1.45 -1.75 -2.65", "its_own_atoms'_wavenumbers_cm⁻¹": [286, 265, 123], "formation_energy_eV": {"r²SCAN": 2.05, "HSE06": 2.44, "DD-PBE0": 2.81, "HISS": 2.88, "HSE06, relaxed": 2.45}, "of_which_the_images'_correction_in_r²SCAN_eV": 0.13, "to_add_for_a_free_energy_eV": {"against": "1 bar of Cl₂ and 0.2 bar of O₂", "100 °C": -0.04}}, {"charge": "−1", "starting_structures": "41, of which 29 shared their charge with a band, or had no bond to hold it", "it_is": "a chloride ion, with two electrons trapped near it", "its_anions": [{"atom": "Cl", "its_metals_(and_how_many_O_each_has)": "Zn at 2.32 Å (3 O), Ga at 2.38 Å (2 O), Zn at 2.60 Å (5 O)", "Bader_charge_e": -0.67}], "trapped_electrons": {"of_the_highest_filled_level": "Ga with 2 O has 16% (and gains 0.86 e), Ga with 3 O has 9% (and gains 0.44 e)", "closest_of_those_metals": "Ga–Ga at 2.45 Å, against 3.21 in the perfect film"}, "from_the_chosen_site_Å": 0.9, "film's_change": {"furthest_move": "Zn by 2.00 Å", "move_over_0.5_Å": "5 Zn, 1 Ga, 10 O and 2 In", "bonds_broken": "2 In–O, 1 Ga–O and 8 Zn–O", "bonds_made": "3 In–O, 1 Ga–O and 7 Zn–O"}, "atoms_within_3.5_Å_xyz": "Cl 0.00 0.00 0.00; Zn -1.96 -1.14 -0.49; Ga -0.36 2.33 0.32; Zn 1.07 -1.26 -2.01; O -0.93 -2.02 -1.81; O 2.56 -0.45 1.42; Zn 2.78 1.06 0.13; O 1.52 2.61 0.20; O 0.16 -2.37 1.96; Ga 1.27 -1.07 2.60; Ga -0.86 1.50 2.57; O 0.13 0.21 -3.13; O -3.28 0.29 -0.21; O 2.97 -0.16 -1.51; O -0.73 2.92 -1.44; O 0.45 0.43 3.37; O 1.76 -2.83 -0.97", "its_own_atoms'_wavenumbers_cm⁻¹": [284, 215, 149], "trapped_electrons'_Kohn–Sham_level_from_the_conduction_edge_eV": {"r²SCAN": -0.9, "HSE06": -1.73, "DD-PBE0": -2.58, "HISS": -2.41, "HSE06, relaxed": -1.75}, "formation_energy_eV": {"r²SCAN": 3.82, "HSE06": 3.82, "DD-PBE0": 3.46, "HISS": 3.82, "HSE06, relaxed": 3.78}, "of_which_the_images'_correction_in_r²SCAN_eV": 0.06, "to_add_for_a_free_energy_eV": {"against": "1 bar of Cl₂ and 0.2 bar of O₂"}}], "between_the_charges'_forms_in_r²SCAN_Å": {"+1 and −1": 0.8}, "levels_from_the_conduction_edge_eV": {"(+1/−1)": {"r²SCAN": 0.88, "HSE06": 0.69, "DD-PBE0": 0.32, "HISS": 0.47, "HSE06, relaxed": 0.66}}, "stablest_of_these_charges_at_the_conduction_edge,_before_any_hop": {"r²SCAN": "+1", "HSE06": "+1", "DD-PBE0": "+1", "HISS": "+1", "HSE06, relaxed": "+1"}, "those_methods_agree_on_it": true, "formation_energy_of_this_site's_bare_vacancy,_before_any_settling_elsewhere,_by_charge_eV": {"+2": {"r²SCAN": 4.06, "HSE06": 4.38, "DD-PBE0": 5.23, "HISS": 5.64, "HSE06, relaxed": 4.42}, "0": {"r²SCAN": 4.15, "HSE06": 4.1, "DD-PBE0": 4.18, "HISS": 4.76, "HSE06, relaxed": 4.09}}, "energy_of_filling_it_from_½Cl₂,_with_electrons_at_the_conduction_edge_eV": {"from charge 0 to +1": {"r²SCAN": -2.1, "HSE06": -1.66, "DD-PBE0": -1.37, "HISS": -1.89, "HSE06, relaxed": -1.63}, "from charge +2 to +1": {"r²SCAN": -2.01, "HSE06": -1.95, "DD-PBE0": -2.42, "HISS": -2.76, "HSE06, relaxed": -1.96}}, "if_it_parts_into_that_vacancy_and_a_distant_ion": {"added_ions_compared_in_this_cell": 1, "formation_energy_of_the_lowest_at_−1_eV": {"r²SCAN": -1.5, "HSE06": -1.38, "DD-PBE0": -1.81, "HISS": -1.92, "HSE06, relaxed": -1.4}, "its_sum_with_the_neutral_vacancy's_eV": {"r²SCAN": 2.65, "HSE06": 2.72, "DD-PBE0": 2.37, "HISS": 2.85, "HSE06, relaxed": 2.68}, "that_sum_over_the_searched_form_at_−1_eV": {"r²SCAN": -1.17, "HSE06": -1.1, "DD-PBE0": -1.08, "HISS": -0.98, "HSE06, relaxed": -1.09}, "level_(+1/−1)_with_that_sum,_from_the_conduction_edge_eV": {"r²SCAN": 0.3, "HSE06": 0.14, "DD-PBE0": -0.22, "HISS": -0.02, "HSE06, relaxed": 0.11}}, "notes": ["At charge −1, the film doesn't go back once the defect is undone, but in r²SCAN stays 0.08 eV over where it began.", "In r²SCAN, HSE06, DD-PBE0, HISS and relaxed HSE06 it's a shallow donor here, unless the ion can leave its site behind, and this form at −1 is at most metastable."], "note_on_the_runs": "A run of rough relaxations has up to four, with the time of all and the steps of the longest.", "run_times": ["rough r²SCAN relaxations of a search, in our DFT code, 28 runs (156 atoms): 96 to 4,215 s each on 4 vCPUs (AMD EPYC, Intel Xeon).", "relaxations with a learned potential, and not DFT (156 atoms): 6 s on one shared H100.", "r²SCAN relaxation and single point, in our DFT code, 3 runs (156 atoms): 152 to 623 s each on 8 vCPUs (AMD EPYC, Intel Xeon).", "single points in HSE06, DD-PBE0, HISS, with the search for lower states, in our DFT code (156 atoms): 41 s on one H100.", "HSE06 relaxation and single point, in our DFT code (156 atoms): 29 s on one H100.", "r²SCAN force constants by finite differences, in our DFT code, 3 runs (156 atoms): 161 to 259 s each on 8 vCPUs (AMD EPYC, Intel Xeon).", "single points in HSE06, DD-PBE0, HISS, with the search for lower states, in our DFT code (156 atoms): 583 s on 16 vCPUs (AMD EPYC).", "HSE06 relaxation and single point, in our DFT code (156 atoms): 376 s on 16 vCPUs (AMD EPYC).", "the molecule Cl₂ in each method, with its modes, in our DFT code (2 atoms): 453 s on 8 vCPUs (Intel Xeon).", "the molecule O₂ in each method, in our DFT code (2 atoms): 50 s on one H200.", "rough r²SCAN relaxations of a search, in our DFT code (156 atoms): 11 s on one H200.", "r²SCAN relaxation and single point, in our DFT code (156 atoms): 15 s on one H200.", "single points in HSE06, DD-PBE0, HISS, with the search for lower states, in our DFT code (156 atoms): 35 s on one H200.", "HSE06 relaxation and single point, in our DFT code (156 atoms): 19 s on one H200.", "single points in r²SCAN, HSE06, DD-PBE0, HISS, with the search for lower states, in our DFT code (156 atoms): 98 s on one H200.", "single points in HSE06, with the search for lower states, in our DFT code (156 atoms): 32 s on one H200."]}